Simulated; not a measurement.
{"guest": "Hf", "face": "IrAl(110)", "about": "Hf in place of Al, from the face inwards. That bears on whether it gathers at the face of a growing film of IrAl, or is buried in it. The face was cut from the crystal with a = 3.01 Å, with Al and Ir outermost.", "method": "Plane-wave PAW DFT in VASP 6.6.1, with its usual datasets at 450 eV. rev-vdW-DF2 made the structures, from the proposals of the learned potential PET-MAD. RPBE, BEEF-vdW and r²SCAN+rVV10 are single points on those, with all lengths scaled to each one's own lattice. The face is an ideal one, in a small cell with no other defect, and energies are electronic unless they say otherwise. The slab is Al24Ir24, 10.8 Å thick with its lowest 16 atoms held, in a cell of 0.51 nm² by 24.1 Å. Its k-mesh is 3×3 for structures and 5×5 for energies, which are extrapolated from a Gaussian smearing of 0.2 eV, and have a dipole correction. The slab's runs have no spin, and each state was tested for a magnet from one start in rev-vdW-DF2. Against rev-vdW-DF2's, lengths are +0.8% in RPBE, +0.5% in BEEF-vdW, -0.5% in r²SCAN+rVV10. The guest is counted from solid Hf, and the atom that it replaces from solid Al, which needn't be in equilibrium with this compound.", "search": "One Al atom was replaced in each of 3 of its planes. At each site, PET-MAD relaxed 32 starts up to 1.5 Å off the site, and DFT the lowest one or two that stayed within 2.4 Å of it and left the other atoms on theirs. Any structure in which whole planes of the film had slid was set aside, even if lower, since these values are for the unfaulted film. The guest may be lower between the atoms, on top of the face, or where a neighbour has filled the site, none of which is sought here, and nor is any barrier.", "known_errors": ["Our check against measurements, mostly quoted ones, had only lone atoms in pure metals, with no halogen and only two on a lattice site. It added the interstitials' zero-point energies. For the deepest H's energy against the enthalpy of solution in the bulk, in 14 cases (H), rev-vdW-DF2 was off by a mean 0.11 eV (24% of their mean size), and by 21% in the changes between them, which met our mark. The first figure is 42% in RPBE, 52% in BEEF-vdW and 23% in r²SCAN+rVV10. For the face's state against the deepest, beside the enthalpy of segregation, in 15 cases (C, S, Si and H), rev-vdW-DF2 was off by a mean 0.29 eV (23% of their mean size), and by 56% in the changes between them, which missed our mark. The first figure is 25% in RPBE, 25% in BEEF-vdW and 30% in r²SCAN+rVV10. Those on a lattice site were off by 0.70 eV (50%) and 0.75 eV (79%), against measurements that we had marked beforehand as weak.", "In random samples, the differences between a case's states and tops moved by a mean 0.01 eV (1% of their mean size) and at most 0.10 eV, in 174 cases, with two more k-points each way in rev-vdW-DF2. Lone atoms' formation energies then moved by a mean 0.01 eV (1% of their mean size) and at most 0.14 eV, in 171 cases. The Bader charges' grid wasn't tested.", "Our DFT code, a second code with its own datasets, differed on the energies between states and tops by a mean 0.02 eV (1% of their mean size) and at most 0.14 eV, in 122 cases, and in r²SCAN+rVV10 by a mean 0.02 eV (1% of their mean size) and at most 0.15 eV, in 122 cases. It didn't repeat the formation energies.", "On lattice sites, a larger slab moved those differences in rev-vdW-DF2 by a mean 0.11 eV (13% of their mean size) and at most 0.53 eV, in 18 cases, and the formation energies by a mean 0.09 eV (5% of their mean size) and at most 0.59 eV, in 20 cases.", "Between the atoms, a larger slab moved those differences in rev-vdW-DF2 by a mean 0.08 eV (4% of their mean size) and at most 0.37 eV, in 9 cases, and the formation energies by a mean 0.05 eV (4% of their mean size) and at most 0.20 eV, in 9 cases.", "With three times the starts, on the same potential, 1 of 119 states and 1 of 15 tops were new or over 0.05 eV lower."], "sites": [{"site_under_the_outermost_atoms_Å": 0.0, "the_guest_lies": "in the site", "formation_energy_eV": {"rev-vdW-DF2": -0.39, "RPBE": -0.41, "BEEF-vdW": -0.33, "r²SCAN+rVV10": -0.44, "range": "0.11 eV, 28% of their mean size", "signs": "agree"}, "energy_over_that_at_4.4_Å_eV": {"rev-vdW-DF2": -0.63, "RPBE": -0.7, "BEEF-vdW": -0.65, "r²SCAN+rVV10": -0.81, "range": "0.18 eV, 26% of their mean size", "signs": "agree"}, "in_rev-vdW-DF2": {"move_off_the_site_Å": 0.08, "height_over_the_clean_face's_outermost_atoms_Å": 0.08, "nearest_neighbours_Å": {"Ir": [2.7, 2.7, 2.7, 2.7, 2.81, 2.81], "Al": [2.99, 2.99, 3.13, 3.13]}, "bader_charge_e": 1.57, "largest_move_of_a_film_atom_Å": 0.11, "it_and_its_neighbours_Å": "Hf 0.00 0.00 0.08; Ir 0.03 -2.68 -0.24; Ir -2.54 -0.86 -0.24; Ir 2.54 0.86 -0.24; Ir -0.03 2.68 -0.24; Ir -1.23 0.87 -2.30; Ir 1.23 -0.87 -2.30; Al -2.44 1.73 0.11; Al 2.44 -1.73 0.11; Al 1.23 1.74 -2.21; Al -1.23 -1.75 -2.21"}}, {"site_under_the_outermost_atoms_Å": 2.2, "the_guest_lies": "in the site", "formation_energy_eV": {"rev-vdW-DF2": -0.09, "RPBE": -0.05, "BEEF-vdW": -0.02, "r²SCAN+rVV10": -0.01, "range": "0.08 eV, of values near zero", "signs": "too near zero to tell"}, "energy_over_that_at_4.4_Å_eV": {"rev-vdW-DF2": -0.33, "RPBE": -0.34, "BEEF-vdW": -0.34, "r²SCAN+rVV10": -0.38, "range": "0.05 eV, 14% of their mean size", "signs": "agree"}, "in_rev-vdW-DF2": {"move_off_the_site_Å": 0.11, "height_over_the_clean_face's_outermost_atoms_Å": -2.14, "nearest_neighbours_Å": {"Ir": [2.59, 2.59, 2.67, 2.67, 2.67, 2.67, 2.77, 2.77], "Al": [2.97, 2.97, 3.09, 3.09, 3.09, 3.09]}, "bader_charge_e": 1.62, "largest_move_of_a_film_atom_Å": 0.19, "it_and_its_neighbours_Å": "Hf 0.00 0.00 -2.14; Ir -1.28 0.90 -0.08; Ir 1.28 -0.90 -0.08; Ir 0.00 2.66 -2.30; Ir 2.51 0.89 -2.30; Ir 0.00 -2.66 -2.30; Ir -2.51 -0.89 -2.30; Ir 1.25 -0.88 -4.45; Ir -1.25 0.88 -4.45; Al 2.43 -1.72 -2.18; Al -2.43 1.72 -2.18; Al 1.23 1.74 -4.37; Al -1.23 -1.74 0.09; Al -1.23 -1.74 -4.37; Al 1.23 1.74 0.09"}}, {"site_under_the_outermost_atoms_Å": 4.4, "the_guest_lies": "in the site", "formation_energy_eV": {"rev-vdW-DF2": 0.24, "RPBE": 0.29, "BEEF-vdW": 0.32, "r²SCAN+rVV10": 0.37, "range": "0.13 eV, 43% of their mean size", "signs": "agree"}, "in_rev-vdW-DF2": {"move_off_the_site_Å": 0.07, "height_over_the_clean_face's_outermost_atoms_Å": -4.32, "nearest_neighbours_Å": {"Ir": [2.63, 2.63, 2.66, 2.66, 2.66, 2.66, 2.7, 2.7], "Al": [2.99, 2.99, 3.05, 3.05, 3.08, 3.08]}, "bader_charge_e": 1.62, "largest_move_of_a_film_atom_Å": 0.15, "it_and_its_neighbours_Å": "Hf 0.00 0.00 -4.32; Ir 1.26 -0.89 -2.20; Ir -1.26 0.89 -2.20; Ir 0.00 2.66 -4.38; Ir 0.00 -2.66 -4.38; Ir -2.51 -0.89 -4.38; Ir 2.51 0.89 -4.38; Ir 1.25 -0.88 -6.55; Ir -1.25 0.88 -6.55; Al 2.44 -1.73 -4.34; Al -2.44 1.73 -4.34; Al 1.23 1.75 -2.15; Al -1.24 -1.75 -2.16; Al -1.23 -1.75 -6.54; Al 1.23 1.75 -6.54"}}], "run_times": ["rev-vdW-DF2 single points on a crystal at several volumes in VASP, 3 runs (1 to 2 atoms): 280 to 395 s each on 16 vCPUs (AMD EPYC, Intel Xeon).", "RPBE single points on a crystal at several volumes in VASP, 3 runs (1 to 2 atoms): 19 to 37 s each on 16 vCPUs (AMD EPYC).", "BEEF-vdW single points on a crystal at several volumes in VASP, 3 runs (1 to 2 atoms): 347 to 448 s each on 16 vCPUs (AMD EPYC).", "r²SCAN+rVV10 single points on a crystal at several volumes in VASP, 3 runs (1 to 2 atoms): 100 to 334 s each on 16 vCPUs (AMD EPYC, Intel Xeon).", "a search with the learned potential PET-MAD, 4 runs (48 atoms): 26 to 47 s each on 16 vCPUs (AMD EPYC, Intel Xeon).", "rev-vdW-DF2 relaxation of a slab in VASP, with the learned potential PET-MAD choosing the steps, 5 runs (48 atoms): 292 to 588 s each on 16 vCPUs (AMD EPYC, Intel Xeon).", "rev-vdW-DF2 single point on a slab in VASP, with Bader's charges by critic2, 4 runs (48 atoms): 340 to 371 s each on 16 vCPUs (AMD EPYC, Intel Xeon).", "RPBE, BEEF-vdW and r²SCAN+rVV10 single points on a slab in VASP, 4 runs (48 atoms): 1,227 to 2,104 s each on 16 vCPUs (AMD EPYC, Intel Xeon).", "rev-vdW-DF2 test for spin in VASP, 4 runs (48 atoms): 454 to 706 s each on 16 vCPUs (AMD EPYC)."]}